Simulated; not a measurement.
{"formula": "Th2O(PO4)2", "space_group": "Cmce", "property": "point defect", "of": {"defect": "N on O's site", "site": ["O", "16g", 0.167, 0.1822, 0.416]}, "method": {"name": "r²SCAN supercell at one k-point, searched from several starting structures in PBEsol, relaxed in VASP, given its energies by single points in our DFT code, corrected for its size, and set against HSE06's band edges", "program": "VASP 6.6.1 for the supercells' structures, with our DFT code for their energies, our DFT code for the band edges and the permittivity, and pydefect 0.10.1 for the correction", "known_error": "Twenty-four acceptors' levels were 0.26 eV from measured ones on average, and mostly too deep; formation energies were 0.5 eV off for Schottky and Frenkel pairs, nearly all in halides, and a like calculation of neutral oxygen vacancies was 0.8 eV off. All those tests but the oxygen vacancies' had VASP's energies for the supercells, and not our DFT code's. The cells weren't relaxed again in our DFT code, which would usually change the energies only slightly. A capture's relaxation and emission peak are more sensitive to that."}, "notes": ["The remaining notes are on the crystal's structure and ground state.", "The gap in r²SCAN is typically 20 to 30% too narrow, by our tests."], "caution": "Some of these results are doubtful; see the notes after them.", "values": {"host_band_gap_eV": 6.95, "stable_charges": null, "transition_levels": [{"charges": "+3/+2", "above_valence_band_eV": null, "below_conduction_band_eV": null}, {"charges": "+2/+1", "above_valence_band_eV": null, "below_conduction_band_eV": null}, {"charges": "+1/0", "above_valence_band_eV": null, "below_conduction_band_eV": null}, {"charges": "0/-1", "above_valence_band_eV": 2.45, "below_conduction_band_eV": 4.5}], "formation_energy_with_fermi_level_at_valence_band_top_eV": {"+3": null, "+2": null, "+1": null, "0": 2.6, "-1": 5.05}, "formation_energy_with_fermi_level_in_mid_gap_eV": 1.57, "growth_for_these_energies": {"favours_the_defect": "most", "chemical_potentials_from_elements_at_0_K_eV": {"N": -1.03, "O": -3.53}, "in_equilibrium_with": ["the phases into which the crystal would decompose, in its place", "N₂ gas at 1000 K and 1 bar", "elemental P", "solid ThO₂ from the Materials Project", "solid Th₄(PO₄)₄(P₂O₇) from the Materials Project"]}, "unpaired_electrons": {"+3": null, "+2": null, "+1": 0, "0": 1, "-1": 0}, "capture_of_a_carrier": {"charge_before": 0, "captures": "electron", "zero_phonon_line_eV": 4.5, "relaxation_energy_eV": 1.34, "mean_phonon_energy_meV": 75, "huang_rhys_factor": 17.9, "classical_barrier_to_nonradiative_capture_eV": 1.86, "emission_peak_if_radiative_eV": 3.16, "emission_width_at_300_K_eV": 0.79}}, "structure": {"cell": {"a": 7.219, "b": 9.266, "c": 12.915}, "sites": [["Th", "8f", 0, 0.2072, 0.0725], ["P", "8f", 0, 0.1104, 0.3595], ["O", "4a", 0, 0, 0], ["O", "8f", 0, 0.0519, 0.6236], ["O", "8f", 0, 0.1462, 0.2448], ["O", "16g", 0.167, 0.1822, 0.416]], "relaxed_in": "r²SCAN", "starting_structure": "a calculated one from the Materials Project"}, "ground_state": {"method": "r²SCAN", "program": "our DFT code", "energy_above_hull_meV_per_atom": 9, "magnetic_order": "none"}, "notes_on_the_results": {"notes": ["Charges from +3 to −1 were calculated, in a supercell of 104 atoms whose images lie 11.7 Å apart. There, at one mean-value k-point, away from Γ, VASP relaxed 20 defect structures with PBEsol, and then, with r²SCAN, the best at each charge that the defect held. A relaxation stops, often at its first step in the second functional, once it is predicted to gain under 4 meV more in the first or 8 meV in the second, and that gain is counted. One that runs out of steps may have up to 50 meV left. The size correction (after Kumagai and Oba) uses a static permittivity of 8.7 to 9.6 by axis. Of three sites it is on the one that is lowest at a charge of −1, by 0.59 and 1.62 eV in PBEsol. Its other charges were started only there, and on another site its levels may differ. Of the four sites that O has, only three were calculated.", "Aligned by the mean electrostatic potential, HSE06's valence-band top lies 0.79 eV below r²SCAN's, and its conduction-band bottom 0.38 eV above r²SCAN's, whose gap is 5.78 eV with the supercell's settings. These values leave out spin–orbit coupling, which narrows the ground state's gap by 0.10 eV. Unless it is said below, a deep level stays put while those edges move, so its depth changes by that edge's shift.", "The formation energies and levels are from single points in our DFT code with r²SCAN, at the same k-point, on the structures that VASP relaxed: the perfect cell's and the defect's at charges of +3, +2, +1, 0 and −1. The elements' energies are our DFT code's too, as the chemical potentials are. The structures, the spins, the orbitals that decide which states count and the relaxation that follows a capture are VASP's. So are r²SCAN's own gap and band edges above, and the energy by which the perfect crystal traps a carrier, which therefore compares only roughly with the energies here.", "At a charge of −1, it has 1 P at 1.57 Å and 1 Th at 2.30 Å, where O had 1 P at 1.56 Å and 1 Th at 2.42 Å. At a charge of 0, with one unpaired electron and 73% of the atoms' spin on one N, it has 1 P at 1.63 Å and 1 Th at 2.45 Å, where O had 1 P at 1.56 Å and 1 Th at 2.42 Å. At a charge of +2, with one unpaired electron and 88% of the atoms' spin on one N and one O, it has 1 O at 1.34 Å and 1 P at 1.73 Å, where O had 1 P at 1.56 Å, and lies 0.5 Å off the site, and one O atom has moved 1.5 Å towards the defect's site. At a charge of +3, it has 1 O at 1.24 Å, where O had 1 P at 1.56 Å (of which 1 P is now 1.79 Å away), and lies 0.7 Å off the site, and one O atom has moved 1.8 Å towards the defect's site.", "These energies put the crystal 9 meV per atom above its competing phases of other formulas, which is within the functional's error, so it is taken as level with them, which narrows the chemical potentials' range or fixes them.", "At a charge of 0 the defect can capture an electron from the conduction-band bottom, which frees 4.50 eV. The atoms then move, by 3.4 amu^½ Å in mass-weighted distance, and give 1.34 eV to phonons, so the emission peaks at 3.16 eV. Of that relaxation, 0.40 eV is the correction for the cell's size, mostly for the ions' polarisation beyond it. The motion and its forces are only those within the cell. By the forces that set off that motion, the phonons' mean energy is 75 meV, and so the Huang–Rhys factor is 18. That makes the band 0.75 eV wide at half its height in the cold, and 0.79 eV at 300 K. The two states' parabolas cross 1.9 eV up, which is the classical barrier to capture without light. Any error in HSE06's gap passes into these energies. Stiff modes rule the phonons' mean energy, so the Huang–Rhys factor is a lower bound. The electron is taken from its band's edge, though by this method it first traps itself in this crystal, by 0.86 eV, which would lower the zero-phonon line by as much. In our tests in GaN, this method's emission peaks were 0.15 to 0.9 eV too low.", "Much of the conduction-band bottom lies on Th, whose 5f levels r²SCAN misplaces, so the defect's levels are less sure than usual.", "The closed shell at a charge of +1 came out unstable beside a stable open one, from whose structure it wasn't started. So a lower form or spin of it may have been missed, and its energy and levels aren't settled.", "These numbers aren't settled, and are only for information. With the Fermi level at the valence-band top, the formation energy came out at 0.99 eV at a charge of +1.", "N₂ and O₂ are taken as no richer than at 1000 K and 1 bar, and all else is at 0 K. With the Fermi level near enough to the valence-band top, or less than 1.90 eV below the conduction-band bottom, its energy is below zero, so it would form until it had pushed the Fermi level back.", "The size correction reaches 1.6 eV, so the energy at a charge of +3 is less sure. By this method, the last hole at a charge of +3 is bound hardly more deeply, if at all, than one that traps itself in the perfect crystal, which gains 1.14 eV with its self-interaction avoided. So it may belong or pass to the host, and that charge may not be stable. Its structure at a charge of +1 isn't described here, and may differ by bonds that are broken or made. Only the nearest neighbours are listed, so longer bonds may be left out. HSE06 often makes so wide a gap too narrow, by a few tenths of an eV or, in the widest, by over 2 eV, so levels may lie further from one edge or both than is given, and one just inside the true gap may be missed. The edges' error also passes into the formation energies of charged states, and of those with a shallow or localised carrier.", "With two or more holes, this defect may have a lower structure than the search found, since the atoms around it can then bond or move in more ways than were tried. So the values that this is likeliest to change aren't given, and the others are for the structures that were found."]}, "run_times": {"this_property": ["Our DFT code, r²SCAN single point (26 atoms, 24 k-points): 16 s on 4 vCPUs (Intel Xeon).", "Our DFT code, HSE06 single point (26 atoms, 16 k-points): 49 s on 16 vCPUs (AMD EPYC).", "Our DFT code, r²SCAN single point with band energies (26 atoms, 75 k-points, bands at 4 k-points): 6 s on 16 vCPUs (AMD EPYC).", "Our DFT code, r²SCAN DFPT Γ-point phonons, permittivity and Born charges with their ground state (26 atoms, 24 k-points, further k-points of its own for the field's response): 84 s on 16 vCPUs (Intel Xeon).", "pydefect, finite-size charge corrections, 23 runs: 2 to 3 s each on 4 vCPUs, summing to 49 s.", "Our DFT code, r²SCAN single point, 6 runs (104 atoms, 1 k-point): from 43 s (charged cell) to 1.8 min (spin-polarised, charged cell) on 4 vCPUs (Intel Xeon), summing to 6.5 min.", "Its runs, timed or not, include those on the perfect crystal, and any on an element, but not those behind its hull of competing phases."]}}